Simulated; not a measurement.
{"formula": "Lu2O2Se", "space_group": "P6_3/mmc", "property": "Bader charges", "method": {"name": "r²SCAN, with Bader's analysis of the density", "program": "our DFT code", "known_error": "In our tests on over 100 crystals, our DFT code's and VASP's mean charges of an element differed by 0.01 e in the median, and by about 0.3 e at most, in perchlorates, where our DFT code's match a calculation with all the electrons."}, "notes": ["A Bader charge is not an oxidation state: in a salt it's usually smaller, and in an alloy it also counts how the atoms share the space.", "Our own script averages the atoms' charges, and gives any maximum of the density on a bond between two like atoms of a non-metal or metalloid to those atoms.", "The remaining notes are on the crystal's structure and ground state.", "The gap in r²SCAN is typically 20 to 30% too narrow, by our tests."], "values": {"mean_charges_e": {"Lu": 2.1, "O": -1.43, "Se": -1.35}, "mean_basin_volumes_Å3": {"Lu": 12.6, "O": 13.8, "Se": 28.3}}, "structure": {"cell": {"a": 3.739, "c": 13.391}, "sites": [["Lu", "4f", "1/3", "2/3", 0.1041], ["O", "4f", "1/3", "2/3", 0.5632], ["Se", "2b", 0, 0, 0.25]], "relaxed_in": "r²SCAN", "starting_structure": "a calculated one from the Alexandria database"}, "ground_state": {"method": "r²SCAN", "program": "our DFT code", "energy_above_hull_meV_per_atom": 0, "magnetic_order": "none"}, "run_times": {"this_property": ["Our DFT code, r²SCAN single point with Bader charges (10 atoms, 300 k-points): 21 s on 4 vCPUs (Intel Xeon)."]}}